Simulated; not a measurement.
{"material": "amorphous Ti₁O₁.₂₂N₀.₅₂ on Si", "family": "amorphous insulators on silicon, germanium and other cubic channels", "design": {"channel": "Si", "host": "Ti", "guest": null, "share": 0.2, "nitrogen": 0.3}, "what": "one periodic stack of amorphous Ti₁O₁.₂₂N₀.₅₂ and Si(001), with two interfaces", "formula": "Ti45N28O64Si88", "method": "A stack is periodic, with two abrupt interfaces on Si(001), and has no native oxide, interlayer, hydrogen or fixed charge. The insulator has just enough extra anions to take the electrons of the faces' cut bonds. The insulator was melted and quenched between the faces by the learned potential PET-MAD, with every mass set to 25 u, under restraints that keep the channel whole, its back bonds free of anions, the anions apart and the film unpolarised. Then r²SCAN relaxed it for up to about eight steps at one k-point, with the channel's inner planes held, and lined up the two sides by the potentials at their atoms. The insulator's edges are medians over 6 cells of the glass alone, which PET-MAD quenched and r²SCAN relaxed. They are from PBE0 with 1/ε∞ of exact exchange, in one snapshot of PET-MAD's zero-point and 300 K vibrations. The channel's edges are HSE06's at r²SCAN's lattice, with the valence edge raised as spin–orbit coupling raises r²SCAN's. The code is our DFT code, but for the channel's lattice and spin–orbit shift and the glass's ε∞, which are VASP's.", "check_against_measurements": {"summary": "This method failed its check, against internal photoemission from one group on 12 channels and photoemission from seven groups on silicon. Between channels, a change in the insulator's conduction edge over the channel's valence edge was 0.68 eV off (root mean square), where 0.5 was allowed and predicting no change gives 0.70. A change of insulator was 0.69 eV off for electrons, against 0.64, and 0.87 for holes, against 0.92. Without silica, both were about twice as far off as predicting no change. Against internal photoemission, the conduction edges of insulators other than silica lay 0.5 eV too low on silicon, on average, and 0.5 eV too high on germanium. Barriers for holes were 0.7 eV too high on average, and Al₂O₃'s and HfO₂'s on silicon 0.9 to 2.3 eV too high. Nine of the alloy channels weren't compared, SiGe among them. The channel's gap, which the barrier for electrons subtracts, is unchecked, as are the density, the permittivity and the bonds.", "properties": {}}, "caveats": ["The potential feels no long-range field, and it sets where the ions near the interface end up, and so the interface's dipole. Melting eight pairs again in r²SCAN moved their mean barriers by up to 0.7 eV, and the standard errors leave that out.", "A stack has a gap if r²SCAN gives it over 0.3 eV at its one k-point. The others are averaged in, and the mean is unsound if they are the majority.", "By our own rule, a cell is partly crystallised if its cations' strongest Bragg peak is over half a perfect crystal's. Glassy ones have 0.15 to 0.4 of it, and some lie between.", "The hybrid's gaps of these glasses can miss those of real films by about 2 eV either way. Silica's is 9.9 eV against a measured 8.9 (Afanas'ev and Stesmans, 2000)."], "against_photoemission": "This very pair wasn't compared. In the check's TiO₂ on Si, the barrier for holes is 1.13 eV above one group's measured value. Nitrogen moves the valence edge, and this design may miss by another amount.", "this_stack": {"electron_barrier_ev": null, "hole_barrier_ev": null, "r2scan_gap_at_one_k_point_ev": 0.184}, "mean_of_all_stacks": {"electron_barrier_ev": null, "hole_barrier_ev": null, "percent_with_a_gap": 0.0}, "partly_crystallised": false, "strongest_bragg_peak_of_the_cations": 0.27, "mean_atom_of_the_channel_faces": {"bonds_to_insulator_anions": 2.0, "bonds_to_insulator_cations": 0.312, "bonds_along_the_face": 0.0, "share_with_under_four_bonds": 0.0}, "largest_force_left_ev_angstrom": 0.317, "quench_ps": 13.8, "structure_from_learned_potential": {"lattice_angstrom": [[10.88, 0.0, 0.0], [0.0, 10.88, 0.0], [0.0, 0.0, 29.841]], "sites_fractional": [["Si", 0.0077, 0.0316, 0.4555], ["Si", 0.2367, 0.217, 0.4637], ["Si", 0.9832, 0.4696, 0.4565], ["Si", 0.2799, 0.781, 0.4507], ["Si", 0.4941, 0.9835, 0.455], ["Si", 0.7821, 0.2761, 0.4558], ["Si", 0.5223, 0.5283, 0.4582], ["Si", 0.7203, 0.7454, 0.4629], ["Si", 0.1316, 0.3651, 0.4134], ["Si", 0.3743, 0.122, 0.4115], ["Si", 0.1185, 0.8799, 0.4127], ["Si", 0.3801, 0.6277, 0.4094], ["Si", 0.6266, 0.3786, 0.414], ["Si", 0.88, 0.1375, 0.4062], ["Si", 0.6284, 0.875, 0.4088], ["Si", 0.8732, 0.6291, 0.4177], ["Si", 0.008, 0.2557, 0.3626], ["Si", 0.2484, 0.9997, 0.3653], ["Si", 0.9971, 0.7485, 0.3677], ["Si", 0.2501, 0.4985, 0.3667], ["Si", 0.5005, 0.2517, 0.3672], ["Si", 0.7528, 0.0034, 0.3648], ["Si", 0.5029, 0.7516, 0.3634], ["Si", 0.7519, 0.5043, 0.3674], ["Si", 0.125, 0.125, 0.319], ["Si", 0.375, 0.375, 0.319], ["Si", 0.125, 0.625, 0.319], ["Si", 0.375, 0.875, 0.319], ["Si", 0.625, 0.125, 0.319], ["Si", 0.875, 0.375, 0.319], ["Si", 0.625, 0.625, 0.319], ["Si", 0.875, 0.875, 0.319], ["Si", 0.0, 0.0, 0.2734], ["Si", 0.25, 0.25, 0.2734], ["Si", 0.0, 0.5, 0.2734], ["Si", 0.25, 0.75, 0.2734], ["Si", 0.5, 0.0, 0.2734], ["Si", 0.75, 0.25, 0.2734], ["Si", 0.5, 0.5, 0.2734], ["Si", 0.75, 0.75, 0.2734], ["Si", 0.125, 0.375, 0.2279], ["Si", 0.375, 0.125, 0.2279], ["Si", 0.125, 0.875, 0.2279], ["Si", 0.375, 0.625, 0.2279], ["Si", 0.625, 0.375, 0.2279], ["Si", 0.875, 0.125, 0.2279], ["Si", 0.625, 0.875, 0.2279], ["Si", 0.875, 0.625, 0.2279], ["Si", 0.0, 0.25, 0.1823], ["Si", 0.25, 0.0, 0.1823], ["Si", 0.0, 0.75, 0.1823], ["Si", 0.25, 0.5, 0.1823], ["Si", 0.5, 0.25, 0.1823], ["Si", 0.75, 0.0, 0.1823], ["Si", 0.5, 0.75, 0.1823], ["Si", 0.75, 0.5, 0.1823], ["Si", 0.125, 0.125, 0.1367], ["Si", 0.375, 0.375, 0.1367], ["Si", 0.125, 0.625, 0.1367], ["Si", 0.375, 0.875, 0.1367], ["Si", 0.625, 0.125, 0.1367], ["Si", 0.875, 0.375, 0.1367], ["Si", 0.625, 0.625, 0.1367], ["Si", 0.875, 0.875, 0.1367], ["Si", 0.0019, 0.9972, 0.0911], ["Si", 0.2497, 0.2517, 0.0941], ["Si", 0.9975, 0.5042, 0.0911], ["Si", 0.2516, 0.7503, 0.0874], ["Si", 0.4979, 0.0011, 0.0898], ["Si", 0.7448, 0.2554, 0.0887], ["Si", 0.5015, 0.4954, 0.0871], ["Si", 0.7502, 0.7491, 0.0905], ["Si", 0.1231, 0.3734, 0.0503], ["Si", 0.3722, 0.1355, 0.0471], ["Si", 0.1276, 0.8815, 0.0411], ["Si", 0.3675, 0.6135, 0.0407], ["Si", 0.6331, 0.3794, 0.0352], ["Si", 0.8659, 0.1169, 0.0484], ["Si", 0.6181, 0.8677, 0.045], ["Si", 0.8785, 0.6285, 0.0431], ["Si", 0.0076, 0.2323, 0.0095], ["Si", 0.2243, 0.0433, 0.9991], ["Si", 0.9811, 0.7733, 0.9969], ["Si", 0.2478, 0.4659, 0.9944], ["Si", 0.4713, 0.2732, 0.9964], ["Si", 0.7633, 0.9748, 0.0017], ["Si", 0.52, 0.7179, 0.9984], ["Si", 0.7496, 0.5354, 0.9876], ["Ti", 0.1905, 0.9195, 0.8238], ["Ti", 0.7081, 0.6522, 0.6565], ["Ti", 0.9476, 0.828, 0.892], ["O", 0.6743, 0.33, 0.7384], ["Ti", 0.9194, 0.7148, 0.5776], ["N", 0.8681, 0.9896, 0.6801], ["N", 0.7535, 0.6693, 0.5932], ["O", 0.7967, 0.7654, 0.6884], ["O", 0.3578, 0.7492, 0.7256], ["O", 0.1791, 0.5049, 0.7518], ["N", 0.3622, 0.3872, 0.721], ["O", 0.901, 0.9934, 0.492], ["Ti", 0.2428, 0.9518, 0.6155], ["Ti", 0.3971, 0.0897, 0.9167], ["Ti", 0.9066, 0.4681, 0.7199], ["Ti", 0.243, 0.2131, 0.8492], ["Ti", 0.3099, 0.4413, 0.7881], ["O", 0.5387, 0.3361, 0.672], ["O", 0.4674, 0.3562, 0.7915], ["O", 0.0836, 0.2362, 0.8729], ["Ti", 0.9556, 0.1458, 0.7136], ["N", 0.8263, 0.5256, 0.934], ["Ti", 0.0838, 0.2287, 0.6203], ["N", 0.9196, 0.2985, 0.7513], ["Ti", 0.4991, 0.5568, 0.8573], ["O", 0.5398, 0.6232, 0.6795], ["O", 0.2188, 0.0437, 0.8612], ["O", 0.3632, 0.9962, 0.5642], ["Ti", 0.3532, 0.7502, 0.791], ["O", 0.1313, 0.9491, 0.6639], ["O", 0.7734, 0.8061, 0.8877], ["N", 0.4006, 0.5913, 0.8035], ["O", 0.7177, 0.0328, 0.9547], ["O", 0.4618, 0.4768, 0.5043], ["Ti", 0.7921, 0.3975, 0.8807], ["Ti", 0.1993, 0.3884, 0.7011], ["O", 0.119, 0.1213, 0.475], ["O", 0.011, 0.3219, 0.576], ["N", 0.3797, 0.8863, 0.4744], ["O", 0.7847, 0.5177, 0.6804], ["N", 0.3224, 0.2485, 0.5109], ["O", 0.728, 0.8244, 0.5105], ["O", 0.6977, 0.0261, 0.8571], ["Ti", 0.3562, 0.8373, 0.5373], ["O", 0.2729, 0.3966, 0.8481], ["O", 0.8067, 0.0752, 0.7512], ["N", 0.6387, 0.6422, 0.9696], ["O", 0.7197, 0.9585, 0.5804], ["O", 0.6805, 0.5366, 0.8641], ["Ti", 0.4399, 0.4885, 0.6645], ["O", 0.507, 0.8771, 0.805], ["N", 0.982, 0.6599, 0.8589], ["O", 0.8681, 0.8718, 0.99], ["O", 0.2107, 0.3409, 0.6347], ["Ti", 0.9919, 0.8648, 0.6671], ["Ti", 0.7602, 0.9062, 0.7222], ["O", 0.2237, 0.8166, 0.5807], ["N", 0.1896, 0.2501, 0.7886], ["O", 0.1326, 0.2107, 0.6985], ["O", 0.0816, 0.5211, 0.4934], ["O", 0.2979, 0.0014, 0.9536], ["N", 0.1226, 0.1535, 0.9816], ["N", 0.5669, 0.0462, 0.5012], ["O", 0.8959, 0.1538, 0.826], ["N", 0.0183, 0.8875, 0.8342], ["Ti", 0.8045, 0.0772, 0.6245], ["O", 0.4192, 0.1576, 0.8552], ["N", 0.5767, 0.1475, 0.7802], ["O", 0.2467, 0.7215, 0.5012], ["O", 0.3912, 0.1359, 0.7248], ["O", 0.5966, 0.8045, 0.6345], ["Ti", 0.6479, 0.7971, 0.5749], ["Ti", 0.2145, 0.1249, 0.7466], ["Ti", 0.3401, 0.4217, 0.9123], ["O", 0.6795, 0.1669, 0.6366], ["O", 0.1618, 0.1015, 0.5985], ["Ti", 0.5045, 0.278, 0.7318], ["O", 0.0639, 0.7267, 0.6949], ["Ti", 0.1659, 0.5041, 0.6186], ["N", 0.552, 0.7222, 0.8785], ["N", 0.0535, 0.0452, 0.7571], ["N", 0.1733, 0.7406, 0.7819], ["N", 0.3804, 0.3906, 0.9764], ["Ti", 0.7497, 0.2299, 0.776], ["O", 0.9352, 0.191, 0.6504], ["O", 0.0398, 0.6043, 0.5937], ["O", 0.4985, 0.2386, 0.5724], ["N", 0.2657, 0.5555, 0.6675], ["O", 0.4259, 0.7846, 0.9633], ["N", 0.4806, 0.4562, 0.6039], ["O", 0.9347, 0.5867, 0.7622], ["Ti", 0.7539, 0.0261, 0.5221], ["O", 0.2985, 0.9801, 0.7765], ["O", 0.7025, 0.3099, 0.8305], ["Ti", 0.8615, 0.2984, 0.5466], ["Ti", 0.1974, 0.6645, 0.7202], ["N", 0.0135, 0.7249, 0.9429], ["Ti", 0.5386, 0.2615, 0.8337], ["O", 0.2817, 0.2378, 0.9151], ["Ti", 0.9972, 0.7169, 0.7991], ["O", 0.8573, 0.13, 0.5665], ["O", 0.9548, 0.8528, 0.6087], ["Ti", 0.132, 0.627, 0.5339], ["N", 0.3736, 0.589, 0.9007], ["Ti", 0.3843, 0.4053, 0.5509], ["Ti", 0.1087, 0.2801, 0.9327], ["O", 0.9887, 0.7277, 0.5243], ["Ti", 0.4818, 0.0156, 0.7607], ["O", 0.035, 0.454, 0.6812], ["Ti", 0.7951, 0.0855, 0.9033], ["O", 0.4968, 0.3876, 0.8803], ["O", 0.3742, 0.9119, 0.6526], ["N", 0.1647, 0.459, 0.9407], ["N", 0.8825, 0.3737, 0.4838], ["O", 0.7419, 0.3639, 0.5808], ["Ti", 0.5973, 0.8898, 0.8575], ["O", 0.2971, 0.8106, 0.8526], ["O", 0.8552, 0.8474, 0.7719], ["Ti", 0.3978, 0.7618, 0.9039], ["N", 0.9396, 0.4114, 0.8536], ["O", 0.9653, 0.3122, 0.965], ["O", 0.6238, 0.6322, 0.4728], ["Ti", 0.9982, 0.2888, 0.8159], ["Ti", 0.482, 0.8163, 0.6814], ["Ti", 0.7088, 0.657, 0.9081], ["N", 0.5795, 0.9201, 0.7189], ["O", 0.7482, 0.1996, 0.5021], ["O", 0.4932, 0.7613, 0.5526], ["Ti", 0.9284, 0.9997, 0.7954], ["N", 0.2485, 0.5107, 0.5643], ["O", 0.4963, 0.1751, 0.954], ["O", 0.7822, 0.2498, 0.9103], ["Ti", 0.4358, 0.1282, 0.5336], ["Ti", 0.5986, 0.3222, 0.6121], ["O", 0.9344, 0.9943, 0.9083], ["O", 0.4798, 0.9445, 0.8958], ["Ti", 0.0021, 0.5694, 0.9117]]}, "structure_after_r2scan": {"lattice_angstrom": [[10.88, 0.0, 0.0], [0.0, 10.88, 0.0], [0.0, 0.0, 29.841]], "sites_fractional": [["Si", 0.0048, 0.0324, 0.4538], ["Si", 0.2295, 0.2184, 0.463], ["Si", 0.9761, 0.4751, 0.4571], ["Si", 0.2777, 0.7788, 0.4488], ["Si", 0.4899, 0.9829, 0.4551], ["Si", 0.7769, 0.2753, 0.4521], ["Si", 0.5192, 0.528, 0.4565], ["Si", 0.7162, 0.7434, 0.4612], ["Si", 0.1278, 0.3706, 0.415], ["Si", 0.3712, 0.1236, 0.4123], ["Si", 0.1159, 0.8792, 0.4125], ["Si", 0.3791, 0.6277, 0.4079], ["Si", 0.6216, 0.3784, 0.4124], ["Si", 0.879, 0.138, 0.4044], ["Si", 0.6265, 0.8773, 0.4087], ["Si", 0.8696, 0.6304, 0.4169], ["Si", 0.0092, 0.2579, 0.3625], ["Si", 0.2478, 0.9992, 0.3653], ["Si", 0.996, 0.7481, 0.3669], ["Si", 0.2488, 0.4976, 0.3662], ["Si", 0.4977, 0.25, 0.3664], ["Si", 0.7524, 0.0026, 0.364], ["Si", 0.503, 0.7521, 0.3628], ["Si", 0.7504, 0.5036, 0.3666], ["Si", 0.125, 0.125, 0.319], ["Si", 0.375, 0.375, 0.319], ["Si", 0.125, 0.625, 0.319], ["Si", 0.375, 0.875, 0.319], ["Si", 0.625, 0.125, 0.319], ["Si", 0.875, 0.375, 0.319], ["Si", 0.625, 0.625, 0.319], ["Si", 0.875, 0.875, 0.319], ["Si", 0.0, 0.0, 0.2734], ["Si", 0.25, 0.25, 0.2734], ["Si", 0.0, 0.5, 0.2734], ["Si", 0.25, 0.75, 0.2734], ["Si", 0.5, 0.0, 0.2734], ["Si", 0.75, 0.25, 0.2734], ["Si", 0.5, 0.5, 0.2734], ["Si", 0.75, 0.75, 0.2734], ["Si", 0.125, 0.375, 0.2279], ["Si", 0.375, 0.125, 0.2279], ["Si", 0.125, 0.875, 0.2279], ["Si", 0.375, 0.625, 0.2279], ["Si", 0.625, 0.375, 0.2279], ["Si", 0.875, 0.125, 0.2279], ["Si", 0.625, 0.875, 0.2279], ["Si", 0.875, 0.625, 0.2279], ["Si", 0.0, 0.25, 0.1823], ["Si", 0.25, 0.0, 0.1823], ["Si", 0.0, 0.75, 0.1823], ["Si", 0.25, 0.5, 0.1823], ["Si", 0.5, 0.25, 0.1823], ["Si", 0.75, 0.0, 0.1823], ["Si", 0.5, 0.75, 0.1823], ["Si", 0.75, 0.5, 0.1823], ["Si", 0.125, 0.125, 0.1367], ["Si", 0.375, 0.375, 0.1367], ["Si", 0.125, 0.625, 0.1367], ["Si", 0.375, 0.875, 0.1367], ["Si", 0.625, 0.125, 0.1367], ["Si", 0.875, 0.375, 0.1367], ["Si", 0.625, 0.625, 0.1367], ["Si", 0.875, 0.875, 0.1367], ["Si", 0.0022, 0.9968, 0.0915], ["Si", 0.2517, 0.2497, 0.0941], ["Si", 0.9996, 0.5019, 0.092], ["Si", 0.2536, 0.7479, 0.0882], ["Si", 0.4985, 0.9998, 0.0901], ["Si", 0.7458, 0.2532, 0.0894], ["Si", 0.5015, 0.4933, 0.0873], ["Si", 0.7504, 0.7481, 0.0912], ["Si", 0.1237, 0.3709, 0.0507], ["Si", 0.3718, 0.1307, 0.0467], ["Si", 0.1292, 0.8785, 0.0427], ["Si", 0.3675, 0.6104, 0.0407], ["Si", 0.6318, 0.3732, 0.0356], ["Si", 0.8646, 0.1147, 0.0486], ["Si", 0.6174, 0.8651, 0.0455], ["Si", 0.8775, 0.6233, 0.0448], ["Si", 0.0077, 0.2301, 0.011], ["Si", 0.2232, 0.0382, 0.0001], ["Si", 0.981, 0.7697, 0.0009], ["Si", 0.251, 0.4599, 0.9949], ["Si", 0.4714, 0.2663, 0.9964], ["Si", 0.7647, 0.9687, 0.0031], ["Si", 0.522, 0.7147, 0.9995], ["Si", 0.7492, 0.527, 0.9906], ["Ti", 0.1886, 0.9009, 0.8243], ["Ti", 0.7053, 0.6562, 0.6583], ["Ti", 0.9593, 0.8101, 0.8931], ["O", 0.647, 0.3371, 0.7424], ["Ti", 0.9441, 0.7387, 0.5892], ["N", 0.8601, 0.9869, 0.6732], ["N", 0.7756, 0.6885, 0.5985], ["O", 0.7695, 0.7676, 0.6951], ["O", 0.3572, 0.7352, 0.7267], ["O", 0.1731, 0.4914, 0.752], ["N", 0.352, 0.3807, 0.7193], ["O", 0.8962, 0.9926, 0.4896], ["Ti", 0.2104, 0.9308, 0.6109], ["Ti", 0.3937, 0.0829, 0.9181], ["Ti", 0.9011, 0.4731, 0.7222], ["Ti", 0.2275, 0.193, 0.8486], ["Ti", 0.3089, 0.441, 0.7894], ["O", 0.5318, 0.3303, 0.6711], ["O", 0.4418, 0.3273, 0.7904], ["O", 0.0738, 0.2254, 0.8745], ["Ti", 0.9334, 0.1515, 0.7094], ["N", 0.8281, 0.5146, 0.9371], ["Ti", 0.066, 0.2218, 0.6103], ["N", 0.9042, 0.3024, 0.7517], ["Ti", 0.5049, 0.5456, 0.859], ["O", 0.5323, 0.619, 0.6769], ["O", 0.2021, 0.0243, 0.8624], ["O", 0.3452, 0.9869, 0.5647], ["Ti", 0.3634, 0.7333, 0.7917], ["O", 0.1613, 0.9854, 0.674], ["O", 0.7944, 0.7806, 0.892], ["N", 0.4165, 0.5744, 0.8031], ["O", 0.7193, 0.0192, 0.9546], ["O", 0.4569, 0.4732, 0.5022], ["Ti", 0.7903, 0.3802, 0.8818], ["Ti", 0.187, 0.3809, 0.7003], ["O", 0.1133, 0.1223, 0.4748], ["O", 0.0011, 0.3218, 0.5679], ["N", 0.3766, 0.8829, 0.4731], ["O", 0.7795, 0.5197, 0.6831], ["N", 0.3145, 0.2458, 0.5112], ["O", 0.7247, 0.8228, 0.5087], ["O", 0.6976, 0.0064, 0.8581], ["Ti", 0.3599, 0.8304, 0.5358], ["O", 0.2579, 0.3835, 0.8446], ["O", 0.7866, 0.0956, 0.7399], ["N", 0.6394, 0.6348, 0.9716], ["O", 0.7281, 0.9527, 0.5792], ["O", 0.6796, 0.5195, 0.8685], ["Ti", 0.4358, 0.4822, 0.6634], ["O", 0.4937, 0.8691, 0.8012], ["N", 0.0133, 0.6379, 0.867], ["O", 0.8706, 0.8681, 0.9913], ["O", 0.1845, 0.3298, 0.633], ["Ti", 0.0237, 0.9014, 0.6833], ["Ti", 0.732, 0.9229, 0.717], ["O", 0.2209, 0.7934, 0.574], ["N", 0.1615, 0.2074, 0.7903], ["O", 0.1131, 0.2175, 0.7035], ["O", 0.059, 0.5386, 0.4964], ["O", 0.2935, 0.994, 0.9538], ["N", 0.1197, 0.1473, 0.9826], ["N", 0.5579, 0.0393, 0.504], ["O", 0.8892, 0.132, 0.8207], ["N", 0.0093, 0.8567, 0.8253], ["Ti", 0.7968, 0.0775, 0.6217], ["O", 0.4066, 0.1408, 0.8551], ["N", 0.5659, 0.1324, 0.7781], ["O", 0.25, 0.7104, 0.4978], ["O", 0.3689, 0.1274, 0.7248], ["O", 0.5905, 0.7993, 0.6317], ["Ti", 0.6566, 0.7948, 0.5732], ["Ti", 0.1915, 0.1011, 0.7413], ["Ti", 0.3395, 0.41, 0.9113], ["O", 0.6669, 0.1599, 0.6352], ["O", 0.1348, 0.0819, 0.5929], ["Ti", 0.4857, 0.2697, 0.7293], ["O", 0.0745, 0.7468, 0.7032], ["Ti", 0.1643, 0.4977, 0.6166], ["N", 0.5574, 0.7178, 0.8765], ["N", 0.0215, 0.0159, 0.7435], ["N", 0.1896, 0.7082, 0.7862], ["N", 0.3795, 0.3816, 0.9751], ["Ti", 0.7388, 0.2374, 0.7735], ["O", 0.9269, 0.1976, 0.6467], ["O", 0.0433, 0.6047, 0.5969], ["O", 0.4895, 0.2312, 0.5714], ["N", 0.2604, 0.5479, 0.6668], ["O", 0.433, 0.7818, 0.9627], ["N", 0.4717, 0.448, 0.603], ["O", 0.9316, 0.5889, 0.7657], ["Ti", 0.7504, 0.0248, 0.5195], ["O", 0.2771, 0.9618, 0.7751], ["O", 0.689, 0.293, 0.8322], ["Ti", 0.847, 0.2986, 0.5421], ["Ti", 0.2014, 0.655, 0.7203], ["N", 0.02, 0.7181, 0.9478], ["Ti", 0.5272, 0.2369, 0.8306], ["O", 0.2775, 0.2276, 0.9147], ["Ti", 0.0246, 0.6798, 0.8064], ["O", 0.8495, 0.1309, 0.563], ["O", 0.0307, 0.8605, 0.6213], ["Ti", 0.1324, 0.6372, 0.5354], ["N", 0.3786, 0.579, 0.9014], ["Ti", 0.3773, 0.3989, 0.5476], ["Ti", 0.107, 0.2688, 0.934], ["O", 0.9958, 0.752, 0.5342], ["Ti", 0.4634, 0.0074, 0.7575], ["O", 0.0292, 0.4627, 0.6846], ["Ti", 0.7985, 0.0639, 0.9033], ["O", 0.485, 0.375, 0.8772], ["O", 0.3467, 0.8705, 0.6458], ["N", 0.1659, 0.4533, 0.9421], ["N", 0.8733, 0.3742, 0.4811], ["O", 0.7288, 0.3633, 0.5781], ["Ti", 0.5845, 0.8833, 0.8537], ["O", 0.2999, 0.7985, 0.8532], ["O", 0.7865, 0.881, 0.7738], ["Ti", 0.4024, 0.7522, 0.9043], ["N", 0.9265, 0.3943, 0.8493], ["O", 0.9662, 0.3097, 0.9658], ["O", 0.6218, 0.6293, 0.4722], ["Ti", 0.9891, 0.2699, 0.8146], ["Ti", 0.4688, 0.8041, 0.6756], ["Ti", 0.7132, 0.6429, 0.9115], ["N", 0.5538, 0.9253, 0.7121], ["O", 0.7391, 0.1969, 0.498], ["O", 0.4985, 0.7579, 0.5513], ["Ti", 0.911, 0.9798, 0.792], ["N", 0.2433, 0.5051, 0.5622], ["O", 0.4973, 0.1703, 0.953], ["O", 0.792, 0.2282, 0.9088], ["Ti", 0.4239, 0.12, 0.5343], ["Ti", 0.5907, 0.3158, 0.6105], ["O", 0.943, 0.9772, 0.9047], ["O", 0.4732, 0.9382, 0.8936], ["Ti", 0.0125, 0.56, 0.9222]]}, "definitions": "The barrier for holes is the channel's valence edge less the insulator's, and that for electrons is the insulator's conduction edge less the channel's. By our own rule, the glass's valence edge passes over one filled level for every 20 anions, which in oxides usually puts it 0.2 to 0.7 eV under the highest, and with nitrogen can put it further. Its conduction edge passes over up to as many empty levels that are spread over fewer than ten atoms.", "notes_on_the_results": {"why_null": "Most of this design's stacks have no gap, so charge can cross their interfaces and pin the line-up. The mean barriers are left null, as are those of each stack with no gap."}, "run_times": ["r²SCAN and HSE06 on the channel's crystal in our DFT code (8 atoms): 26 s on 16 vCPUs (Intel Xeon).", "melt, quench and vibrations of the glass with PET-MAD, 6 runs (107 atoms): 1,959 to 2,448 s each on 4 vCPUs (AMD EPYC).", "r²SCAN relaxation of the glass in our DFT code, 6 runs (107 atoms): 174 to 356 s each on 16 vCPUs (AMD EPYC).", "levels of the glass in our DFT code, once with HSE06 and twice with dielectric-dependent PBE0, 6 runs (107 atoms): 289 to 565 s each on 16 vCPUs (AMD EPYC).", "melt and quench of the insulator on the channel with PET-MAD, 10 runs (225 atoms): 580 to 1,264 s each on 16 vCPUs (AMD EPYC, Intel Xeon).", "r²SCAN relaxation of the stack in our DFT code, 10 runs (225 atoms): 143 to 339 s each on 16 vCPUs (AMD EPYC, Intel Xeon)."]}